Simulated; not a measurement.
{"material": "amorphous SiO₂/largely crystalline HfO₂ with an oxide layer of 75% Ba and 25% Ta", "family": "dipole layers between amorphous silica and largely crystalline hafnia", "design": {"dopant": "Ta", "codopant": "Ba", "share": 75}, "added_cations_1e14_per_cm2": {"Ba": 5.44, "Ta": 1.81}, "method": "Learned potentials made this structure. NEP89 quenched the two films, and PET-MAD relaxed them, and then, with every mass set to 25 u, melted the middle of the stack at 5000 K, held it at 3200 K for 4.5 ps, cooled it to 1400 K in 9 ps and then to 100 K, and relaxed it. r²SCAN at 500 eV (PAW, Γ point, dipole correction) then relaxed it for up to 12 steps, towards 0.12 eV/Å. Atoms tagged 0 stayed where the potentials put them, and those tagged 2 moved as one body. The undoped stacks' and crystalline oxides' values were calculated beforehand in the DFT code, with the same PAW files. A threshold shift is the vacuum step of a blank, which is the same stack with a layer of HfO₂, less this stack's.", "check_against_measurements": "This method missed its check: for six elements, differences between mean shifts were 0.32 V off, where 0.25 was allowed and predicting no change gives 0.44. That supports a large change's direction, and not its size. The other quantities are unchecked. No measured shift was compared for Ba.", "limits": "There is no silicon channel, gate metal or fixed charge, and the layer was put at the interface by hand. The potentials have no explicit long-range electrostatics. PET-MAD's energies favour large dipoles more than r²SCAN's do, so it probably exaggerates differences between layers. The slab's free faces can set its gap. The melt's height is fixed by an assumed volume for each oxide, which the added thickness mostly repeats.", "note": "This is one small glass. Its step scatters from glass to glass by 0.6 to 1.2 V, depending on the layer, so only the mean of many is a prediction. A state's shares are as the DFT code divides it among the atoms, and another division would give other shares.", "zero_of_the_shifts": "The blank only adds HfO₂ to HfO₂, which should shift nothing, yet its vacuum step lies 0.26 ± 0.05 V from that of the stack with no layer, for an unknown cause. So the zero of these shifts is unsure by about that much, and those from the blank were mostly more negative than the measured ones.", "threshold_shift_of_all_cells_V": {"mean": -1.09, "standard_error": 0.079, "cells": 127, "mean_from_the_stack_with_no_layer": -0.825}, "r2SCAN": {"vacuum_step_hafnia_less_silica_eV": -0.489, "slab_gap_eV": 4.265, "highest_filled_state_shares": {"O": 0.95, "Si": 0.0, "Hf": 0.04, "Ta": 0.0, "Ba": 0.0}, "lowest_empty_state_shares": {"O": 0.38, "Si": 0.01, "Hf": 0.11, "Ta": 0.47, "Ba": 0.03}, "threshold_shift_V": -1.51, "largest_force_left_eV_per_angstrom": 0.591, "dopants": {"Ba": {"effective_coordination_number": 5.16, "oxygen_bond_angstrom": 2.729, "share_of_its_oxygens_on_Si": 0.41, "share_of_its_oxygens_on_Hf": 0.41}, "Ta": {"effective_coordination_number": 4.31, "oxygen_bond_angstrom": 1.887, "share_of_its_oxygens_on_Si": 0.11, "share_of_its_oxygens_on_Hf": 0.44}}, "Si_O_Si_bridges": 45, "oxygens_on_one_Si": 6, "O_O_bonds": 0}, "HSE06_on_that_structure": {"vacuum_step_hafnia_less_silica_eV": -0.566, "slab_gap_eV": 5.408}, "structure_from_the_learned_potentials": {"cell_angstrom": [10.5, 10.5, 29.0], "elements": "O O O O Si O O Si O O O Si O O Si O O Si O O O O O O O O O O Si O Si O Si O O Si O Si O O O O Si O Si O O Si O O Si Si Si O O Si O O O O O Si Si O Si Si O Si Si Si O O O O O O O O O O O Hf Hf O Hf Hf O O O O O O O O O O O O O Hf O Hf O Hf O O O Hf O O O O Hf O O O O O Hf O Hf O Hf Hf Hf Hf Hf Hf Hf Hf O O O Hf Hf O O Hf O O O Hf O Hf O O O O Ta O Ta Ba O Ba O Ba O O Ba Ba Ba O O", "tags": "1011110101001111001100110100100110001000100101010101011100000001010010011121111122212121112221212222221212111222111122121121111121221222222211121111111111111111111", "positions_angstrom": [[1.389, 1.975, 9.667], [8.316, 8.392, 5.218], [4.834, 4.493, 11.911], [0.993, 0.134, 12.119], [2.774, 2.044, 10.571], [10.127, 5.276, 12.436], [6.318, 6.711, 5.04], [4.921, 4.118, 10.316], [1.421, 1.264, 5.294], [6.364, 0.445, 10.087], [6.534, 1.057, 5.719], [5.37, 5.598, 5.732], [4.74, 8.933, 9.956], [4.699, 5.364, 9.335], [8.639, 8.622, 11.207], [2.433, 2.533, 12.052], [9.181, 1.003, 5.36], [1.27, 0.757, 8.591], [8.03, 9.915, 11.972], [6.275, 3.312, 9.955], [0.269, 9.429, 5.495], [5.67, 9.144, 5.527], [8.18, 7.226, 11.899], [3.06, 7.183, 9.125], [2.613, 5.385, 7.335], [7.757, 4.644, 11.547], [7.86, 4.992, 7.896], [8.038, 2.604, 7.077], [4.631, 5.85, 12.881], [3.978, 0.631, 5.495], [2.709, 4.539, 5.951], [9.456, 6.008, 9.977], [3.624, 7.919, 10.503], [3.137, 3.019, 6.248], [5.168, 0.045, 7.792], [8.206, 8.943, 8.119], [1.088, 9.916, 9.453], [0.126, 0.5, 5.877], [1.202, 4.577, 5.358], [2.591, 0.856, 7.664], [3.601, 3.286, 9.905], [9.595, 8.329, 7.54], [6.825, 8.054, 5.801], [4.096, 6.871, 11.658], [2.78, 1.459, 6.163], [3.719, 0.756, 10.168], [8.992, 4.563, 5.556], [8.906, 5.802, 11.575], [10.44, 6.802, 5.566], [5.874, 0.822, 12.697], [10.389, 5.257, 6.039], [1.032, 9.5, 11.047], [3.793, 6.082, 8.175], [10.244, 8.519, 11.229], [9.047, 3.53, 9.586], [6.969, 0.629, 11.6], [3.939, 5.173, 5.063], [8.042, 10.459, 7.553], [7.034, 8.044, 7.43], [0.086, 0.824, 7.49], [4.993, 6.322, 7.132], [9.786, 8.22, 5.925], [7.77, 4.099, 6.546], [8.115, 8.767, 9.687], [9.235, 4.966, 8.765], [4.967, 10.469, 9.437], [6.305, 4.276, 5.888], [5.329, 0.082, 6.169], [7.768, 3.328, 10.598], [7.97, 1.132, 6.441], [10.423, 5.112, 7.674], [2.313, 8.497, 11.223], [7.54, 8.986, 18.281], [9.998, 0.146, 20.238], [5.854, 7.128, 23.906], [2.045, 3.695, 19.853], [2.047, 0.123, 20.096], [4.709, 3.609, 20.302], [4.768, 0.094, 20.294], [10.095, 8.889, 18.224], [8.617, 1.877, 22.144], [1.897, 8.874, 23.532], [4.483, 0.125, 22.433], [10.273, 1.601, 18.032], [9.73, 3.627, 22.433], [6.064, 5.317, 19.889], [5.895, 5.372, 21.95], [2.31, 1.819, 18.246], [7.308, 0.226, 20.042], [7.247, 6.979, 19.824], [8.296, 7.123, 23.958], [3.044, 0.125, 23.957], [3.368, 5.375, 22.145], [4.757, 1.898, 18.342], [0.603, 7.127, 23.904], [7.364, 1.57, 17.938], [5.854, 3.624, 23.908], [0.646, 8.873, 21.947], [3.044, 3.624, 23.96], [1.896, 5.374, 23.532], [8.295, 0.124, 23.956], [7.149, 8.874, 23.534], [4.804, 8.899, 18.336], [1.897, 1.873, 23.532], [3.662, 7.023, 16.371], [0.645, 5.375, 21.946], [5.418, 0.052, 15.846], [0.922, 8.857, 19.821], [4.724, 7.151, 20.266], [3.367, 1.876, 22.144], [8.619, 8.874, 22.143], [8.616, 5.376, 22.142], [8.769, 7.232, 18.488], [1.666, 0.764, 15.349], [4.818, 5.334, 18.311], [10.015, 7.206, 20.324], [8.295, 3.626, 23.96], [5.895, 1.867, 21.95], [3.512, 7.16, 18.534], [0.644, 1.866, 21.948], [3.51, 3.645, 18.509], [7.178, 3.732, 19.514], [7.147, 1.873, 23.534], [6.18, 8.896, 19.82], [3.522, 0.115, 18.719], [0.745, 5.358, 19.772], [0.808, 1.932, 19.831], [1.157, 2.195, 16.48], [4.482, 3.626, 22.436], [6.207, 1.978, 19.772], [3.044, 7.124, 23.958], [5.895, 8.873, 21.95], [2.305, 8.954, 18.164], [9.733, 0.126, 22.431], [7.147, 5.375, 23.534], [3.367, 8.875, 22.143], [0.604, 3.627, 23.902], [4.482, 7.127, 22.433], [5.855, 0.126, 23.906], [0.603, 0.125, 23.904], [10.108, 3.571, 20.321], [8.783, 0.098, 18.541], [1.062, 6.318, 15.458], [9.733, 7.126, 22.431], [5.788, 6.394, 13.757], [2.809, 3.598, 16.287], [9.978, 5.582, 18.309], [8.545, 10.448, 16.137], [6.968, 0.974, 16.157], [3.323, 5.428, 13.876], [2.629, 5.569, 15.787], [6.163, 7.932, 15.693], [2.011, 7.094, 19.919], [10.345, 2.096, 13.062], [7.891, 6.561, 16.902], [0.753, 8.933, 15.819], [10.391, 3.141, 15.415], [6.904, 2.486, 15.168], [4.192, 1.912, 14.06], [1.752, 5.25, 11.351], [8.459, 4.108, 16.772], [8.004, 1.952, 11.429], [2.301, 5.451, 17.949]]}, "structure_after_r2SCAN": {"cell_angstrom": [10.5, 10.5, 29.0], "elements": "O O O O Si O O Si O O O Si O O Si O O Si O O O O O O O O O O Si O Si O Si O O Si O Si O O O O Si O Si O O Si O O Si Si Si O O Si O O O O O Si Si O Si Si O Si Si Si O O O O O O O O O O O Hf Hf O Hf Hf O O O O O O O O O O O O O Hf O Hf O Hf O O O Hf O O O O Hf O O O O O Hf O Hf O Hf Hf Hf Hf Hf Hf Hf Hf O O O Hf Hf O O Hf O O O Hf O Hf O O O O Ta O Ta Ba O Ba O Ba O O Ba Ba Ba O O", "tags": "1011110101001111001100110100100110001000100101010101011100000001010010011121111122212121112221212222221212111222111122121121111121221222222211121111111111111111111", "positions_angstrom": [[1.361, 1.987, 9.647], [8.316, 8.392, 5.218], [4.956, 4.48, 11.76], [1.02, -0.006, 12.228], [2.772, 2.17, 10.485], [9.764, 5.36, 12.591], [6.318, 6.711, 5.04], [4.931, 4.119, 10.168], [1.421, 1.264, 5.294], [6.421, 0.442, 10.032], [6.534, 1.057, 5.719], [5.37, 5.598, 5.732], [4.688, 9.04, 9.916], [4.782, 5.422, 9.285], [8.705, 8.674, 11.166], [2.443, 2.63, 11.967], [9.181, 1.003, 5.36], [1.27, 0.757, 8.591], [8.192, 10.016, 11.926], [6.232, 3.229, 9.778], [0.269, 9.429, 5.495], [5.67, 9.144, 5.527], [8.094, 7.327, 11.801], [3.096, 7.221, 9.084], [2.613, 5.385, 7.335], [7.583, 4.732, 11.302], [7.86, 4.992, 7.896], [8.038, 2.604, 7.077], [5.006, 5.918, 12.64], [3.978, 0.631, 5.495], [2.709, 4.539, 5.951], [9.43, 6.012, 9.978], [3.688, 7.925, 10.448], [3.137, 3.019, 6.248], [5.168, 0.045, 7.792], [8.206, 8.943, 8.119], [1.173, 9.933, 9.513], [0.126, 0.5, 5.877], [1.202, 4.577, 5.358], [2.591, 0.856, 7.664], [3.558, 3.389, 9.758], [9.595, 8.329, 7.54], [6.825, 8.054, 5.801], [4.434, 6.977, 11.509], [2.78, 1.459, 6.163], [3.778, 0.904, 10.143], [8.992, 4.563, 5.556], [8.731, 5.859, 11.506], [10.44, 6.802, 5.566], [5.919, 0.631, 12.635], [10.389, 5.257, 6.039], [1.118, 9.43, 11.083], [3.793, 6.082, 8.175], [10.3, 8.468, 11.198], [9.049, 3.512, 9.557], [7.023, 0.632, 11.534], [3.939, 5.173, 5.063], [8.042, 10.459, 7.553], [7.034, 8.044, 7.43], [0.086, 0.824, 7.49], [4.993, 6.322, 7.132], [9.786, 8.22, 5.925], [7.77, 4.099, 6.546], [8.149, 8.834, 9.678], [9.235, 4.966, 8.765], [4.976, 10.548, 9.422], [6.305, 4.276, 5.888], [5.329, 0.082, 6.169], [7.701, 3.344, 10.475], [7.97, 1.132, 6.441], [10.423, 5.112, 7.674], [2.378, 8.4, 11.272], [8.148, 9.794, 17.566], [10.646, 0.852, 19.59], [6.504, 7.843, 23.212], [2.642, 4.414, 19.198], [2.687, 0.798, 19.44], [5.346, 4.308, 19.629], [5.415, 0.783, 19.577], [10.702, 9.637, 17.52], [9.266, 2.591, 21.45], [2.546, 9.588, 22.838], [5.132, 0.84, 21.739], [10.901, 2.281, 17.385], [10.38, 4.341, 21.739], [6.665, 6.021, 19.186], [6.544, 6.086, 21.256], [2.941, 2.488, 17.659], [7.957, 0.954, 19.41], [7.826, 7.663, 18.928], [8.946, 7.837, 23.265], [3.694, 0.839, 23.263], [4.017, 6.09, 21.451], [5.399, 2.615, 17.661], [1.253, 7.841, 23.21], [8.078, 2.291, 17.262], [6.504, 4.339, 23.214], [1.296, 9.587, 21.254], [3.694, 4.339, 23.266], [2.546, 6.089, 22.838], [8.945, 0.838, 23.263], [7.798, 9.588, 22.84], [5.409, 9.548, 17.644], [2.546, 2.587, 22.839], [4.054, 7.72, 15.694], [1.294, 6.09, 21.252], [6.058, 0.773, 15.432], [1.542, 9.55, 19.133], [5.361, 7.867, 19.591], [4.017, 2.59, 21.45], [9.268, 9.588, 21.45], [9.266, 6.09, 21.448], [9.375, 7.992, 17.658], [2.364, 1.306, 14.952], [5.324, 6.045, 17.637], [10.612, 7.913, 19.584], [8.945, 4.34, 23.266], [6.544, 2.581, 21.257], [4.099, 7.887, 17.915], [1.294, 2.58, 21.254], [4.131, 4.289, 17.899], [7.785, 4.461, 18.829], [7.797, 2.587, 22.841], [6.8, 9.61, 19.105], [4.134, 0.791, 18.035], [1.25, 6.066, 19.055], [1.456, 2.645, 19.184], [1.765, 2.807, 15.917], [5.131, 4.34, 21.743], [6.862, 2.704, 19.084], [3.694, 7.839, 23.264], [6.545, 9.587, 21.256], [2.911, 9.641, 17.514], [10.382, 0.84, 21.737], [7.797, 6.089, 22.841], [4.017, 9.589, 21.449], [1.254, 4.341, 23.208], [5.132, 7.841, 21.74], [6.504, 0.84, 23.212], [1.253, 0.839, 23.21], [10.723, 4.284, 19.626], [9.431, 0.835, 17.97], [1.459, 6.801, 14.679], [10.382, 7.84, 21.737], [6.266, 6.304, 13.483], [3.375, 4.216, 15.854], [10.464, 6.265, 17.548], [9.219, 11.207, 15.128], [7.657, 1.669, 15.512], [3.721, 5.631, 13.63], [3.01, 6.193, 15.41], [6.545, 8.634, 14.803], [2.621, 7.795, 19.285], [10.361, 2.144, 12.853], [8.667, 7.64, 15.879], [1.209, 9.52, 14.976], [11.241, 3.778, 14.597], [7.587, 3.09, 14.38], [4.566, 2.372, 13.776], [1.638, 5.418, 12.102], [9.137, 5.234, 15.265], [7.93, 2.031, 11.403], [2.736, 6.184, 17.362]]}, "run_times": ["melt and quench of 2 cells with the learned potential PET-MAD, 64 runs (163 atoms): 2,052 to 5,131 s each on 4 vCPUs (AMD EPYC, Intel Xeon).", "r²SCAN relaxation, 128 runs (163 atoms): 124 to 1,197 s each on 16 vCPUs (AMD EPYC, Intel Xeon).", "HSE06 single point, 4 runs (163 atoms): 412 to 1,347 s each on 16 vCPUs (AMD EPYC, Intel Xeon)."]}